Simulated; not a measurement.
{"formula": "SnF4", "space_group": "I4_1/a", "property": "refractive index and optical absorption", "method": {"name": "r²SCAN by independent particles, moved to HSE06's gap, without excitons, local fields, phonons or spin–orbit coupling", "program": "dft", "known_error": "In our tests on 54 crystals with direct gaps over 1.2 eV, it missed the refractive index measured below the gap by 3% on average, while Abbe numbers were about a quarter too high, and absorption near the edge was often only half the measured."}, "notes": ["The onsets rest on HSE06's gap, which is too narrow in such halides, and leave out excitons, which lower a real edge and so take back part of that error. In our tests on five, that gap lay from 1.5 eV under the measured edge of absorption to 0.3 above it.", "The remaining notes are on the crystal's structure and ground state.", "The gap of a halide in r²SCAN is typically 25 to 35% too narrow, by our tests."], "values": {"refractive_index_at_long_wavelengths": 1.56, "electronic_permittivity": 2.42, "refractive_index_at_589_nm": 1.57, "refractive_index_at_589_nm_by_polarisation": {"across c": 1.56, "along c": 1.58}, "birefringence_at_long_wavelengths": 0.017, "birefringence_at_589_nm": 0.018, "abbe_number": 64, "onset_of_direct_absorption_at_1_per_μm_eV": 5.8, "onset_above_band_gap_eV": 0.06, "onset_of_direct_absorption_at_10_per_μm_eV": 6.5, "direct_absorption_at_589_nm_per_μm": 0, "efficiency_of_an_ideal_solar_cell_0.5_μm_thick_by_direct_absorption_percent": 0.0}, "structure": {"origin_choice": 2, "cell": {"a": 4.906, "c": 9.774}, "sites": [["Sn", "4a", 0, 0.25, 0.125], ["F", "16f", 0.1718, 0.0465, 0.3019]], "relaxed_in": "r²SCAN", "starting_structure": "a calculated one from the Alexandria database"}, "ground_state": {"method": "r²SCAN", "program": "dft", "energy_above_hull_meV_per_atom": 21, "magnetic_order": "none"}, "notes_on_the_results": {"notes": ["Every transition is moved up by 1.35 eV, which makes the least direct gap 5.74 eV, as in HSE06. That is also its band gap.", "The transition across r²SCAN's least direct gap, at Γ, is allowed: its Kane energy 2|p|²/m is 1.08 eV, as a mean over polarisations (0.00 across c and 3.3 along c).", "Some polarisation reaches 1 per μm at 5.75 eV, and at 6.15 eV all of them do, a spread of 0.40 eV. By axis, it is first reached at 6.15 eV across c and 5.75 eV along c.", "Up to 13 eV, the mean ε₂, smoothed by 0.1 eV, has 5 peaks, of which the lowest in energy and the most prominent are 1.2 at 7.8 eV, 1.2 at 8.7 eV, 1.3 at 10.3 eV and 1.7 at 12.6 eV.", "The remaining notes are on the crystal's structure and ground state.", "The crystal's relaxation began in space group C2/c with 10 atoms in the primitive cell, and ended within 0.03 Å of the higher symmetry of space group I4_1/a.", "The crystal lies 21 meV per atom above another structure of this formula, a measured one (COD 1528582) in space group I4/mmm."]}, "run_times": {"this_property": ["HSE06 single point with band energies (10 atoms, 48 k-points, bands at 2 k-points): 11 s on 16 vCPUs (AMD EPYC).", "r²SCAN single point with independent-particle optics (10 atoms, 128 k-points, 70 bands, k·p interpolation between the k-points): 20 s on 4 vCPUs (Intel Xeon).", "r²SCAN single point with independent-particle optics (10 atoms, 128 k-points, 1 k-point for the optics, 17 empty bands): 10 s on 4 vCPUs (AMD EPYC).", "Together these used 4.9 vCPU-minutes."]}}